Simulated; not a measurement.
{"formula": "AsSe", "space_group": "Pmma", "property": "one free layer's structure and bands, and the energy to peel it off the crystal", "method": {"name": "r²SCAN+rVV10", "program": "dft", "known_error": "In our tests its exfoliation energies lay within the wide scatter of measurements for three crystals and 35% under the one measurement for a fourth, and of gapless layers only graphene has been compared, whose work function it put 0.3 eV too low."}, "notes": ["The layer's values leave out spin–orbit coupling.", "The shortest contact between the crystal's layers is Se–Se.", "The layer was relaxed with about 14 Å of vacuum between its images, keeping its symmetry, and wasn't tested for distortions or unstable vibrations. Its cell is converged to about 0.3% by its stress, with any steps made between relaxations in fixed cells.", "The space group and the ground state are the bulk crystal's, as are the sizes of the errors in the later notes, though their warnings about the method hold for the layer too."], "caution": "Some of these results are doubtful; see the notes after them.", "values": {"exfoliation_energy_meV_per_Å2": 11.3, "exfoliation_energy_meV_per_atom": 53, "exfoliation_energy_from_a_better_stacking_meV_per_Å2": 19.2, "layer_band_gap_eV": 0.0, "layer_states_at_fermi_level_per_eV_per_atom": 0.09, "layer_band_overlap_eV": 0.38, "layer_work_function_eV": 4.59, "layer_magnetic_order": "none", "layer_thickness_between_outermost_nuclei_Å": 3.5, "layer_strain_when_freed_percent": {"least": -0.2, "greatest": 0.0}, "layer_spacing_in_the_crystal_Å": 6.25, "shortest_contact_between_layers_Å": 3.85}, "structure": {"free_layer": {"layer_group_in_its_standard_setting": "pmma", "cell": {"a": 3.488, "b": 5.392, "gamma": 90.0}, "columns": ["element", "x", "y", "height_Å"], "atoms": [["As", 0.0, 0.75, -0.091], ["As", 0.0, 0.25, 0.091], ["Se", 0.5, 0.75, -1.752], ["Se", 0.5, 0.25, 1.752]], "relaxed_in": "r²SCAN+rVV10"}, "bulk_crystal": {"cell": {"a": 5.4, "b": 3.489, "c": 6.247}, "sites": [["As", "2e", 0.25, 0, 0.0135], ["Se", "2f", 0.25, 0.5, 0.2799]], "relaxed_in": "r²SCAN+rVV10", "starting_structure": "a calculated one from the Alexandria database"}}, "ground_state": {"method": "r²SCAN+rVV10", "program": "dft", "energy_above_hull_meV_per_atom": 105, "magnetic_order": "none"}, "notes_on_the_results": {"notes": ["By an estimate from runs of rigid layers, the crystal would gain 7.8 meV/Å² by sliding its layers to another stacking.", "The layer's bands overlap only slightly, and the method makes gaps too narrow, so the real layer may have one.", "The remaining notes are on the crystal's structure and ground state.", "Another structure of this formula, a measured one (COD 9013605) in space group P2_1/c, made of separate As₄Se₄ molecules, lies 100 meV per atom below the crystal."]}, "run_times": {"this_property": ["r²SCAN+rVV10 single point, 20 runs (4 atoms, 1,760 k-points): 11 to 28 s each on 16 vCPUs (AMD EPYC), summing to 6.2 min.", "r²SCAN+rVV10 single point, 3 runs (4 atoms): from 18 s (160 k-points, cell with vacuum) to 36 s (1,760 k-points) on 4 vCPUs (AMD EPYC), summing to 77 s.", "r²SCAN+rVV10 relaxation in a fixed cell, 4 runs (4 atoms, 160 k-points, cell with vacuum): from 6 s (5 steps) to 14 s (4 steps) on 16 vCPUs (AMD EPYC), summing to 41 s.", "r²SCAN+rVV10 single point with band energies, 2 runs (4 atoms, 176 k-points, cell with vacuum): 12 s (bands at 95 k-points) and 14 s (bands at 441 k-points) on 16 vCPUs (AMD EPYC).", "r²SCAN+rVV10 single point with band energies (4 atoms, 176 k-points, bands at 34 k-points, cell with vacuum): 29 s on 4 vCPUs (AMD EPYC).", "Together these used 2.1 vCPU-hours."]}}